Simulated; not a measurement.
{"formula": "CdAs", "space_group": "Pbca", "property": "electronic permittivity and Born charges", "method": {"name": "HSE06 perturbation theory, with the ions held, on the structure from r²SCAN", "program": "dft", "known_error": "In our tests of HSE06 on 19 crystals without moments, the electronic permittivity was typically 2% from the measured one, and at worst 35% too low."}, "notes": ["The structure's stability wasn't tested in HSE06."], "caution": "Some of these results are doubtful; see the notes after them.", "structure": {"cell": {"a": 6.038, "b": 7.852, "c": 8.086}, "sites": [["Cd", "8c", 0.0456, 0.1301, 0.1383], ["As", "8c", 0.1331, 0.5648, 0.9047]], "relaxed_in": "r²SCAN", "starting_structure": "a calculated one from the Materials Project"}, "values": {"electronic_permittivity": null, "refractive_index": null, "principal_refractive_indices": null, "birefringence": null, "reflectance_below_the_gap": null, "electronic_polarisability_Å3_per_formula_unit": null, "electronic_permittivity_tensor": null, "born_charges_e": null}, "ground_state": {"method": "r²SCAN", "program": "dft", "energy_above_hull_meV_per_atom": 11, "magnetic_order": "none"}, "notes_on_the_results": {"notes": ["The numbers that follow are only as calculated, and are too unsure to count as results. The response to a field didn't converge with the k-points of our usual mesh, and no finer one was run.", "Electronic permittivity ε∞, with the ions held: 14.73 along a, 13.59 along b and 13.26 along c, with a mean of 13.86. Well below the gap and above the vibrations, the mean gives a refractive index of 3.723, and the birefringence is 0.196.", "Born charges in e, as means over directions: Cd +2.35 (principal values +1.84, +2.54 and +2.66), As −2.35 (principal values −3.00, −2.69 and −1.35).", "Where the gap without exact exchange is narrow or closed, as it is here, HSE06's electronic permittivity can be far off.", "The remaining notes are on the crystal's structure and ground state.", "In r²SCAN, a gap as narrow as this crystal's is often half the real one, or less."]}, "run_times": {"this_property": ["HSE06 single point (16 atoms, 24 k-points): 92 s on 16 vCPUs (Intel Xeon).", "HSE06 DFPT permittivity and Born charges with their ground state (16 atoms, 24 k-points): 25 min on 32 vCPUs (Intel Xeon).", "Together these used 14 vCPU-hours."]}}